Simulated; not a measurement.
{"formula": "C16H12O5Zn", "space_group": "P2/c", "property": "orbital make-up of the electronic states", "method": {"name": "r²SCAN+rVV10, with Löwdin's projections of the states", "program": "our DFT code", "known_error": "In our tests on 61 crystals, our DFT code and VASP agreed within 0.05 eV on a centre and 1 point on a share nine times in ten, but another choice of orbitals often changes a share by 10 to 60% of itself, and typically moves a centre by 0.1 eV, or by 0.3 for an early metal's d and 0.7 for a metal's p."}, "notes": ["Our DFT code projects the states on free atoms' orbitals, made orthogonal by Löwdin's method, and our own script averages over energy, so counts and shares are approximate.", "A shell's centre is the mean energy of the middle 80% of its filled states, over all its element's atoms, and its marks are the means around their 10% and 90% points. Its count includes its share of the bonds, so a formally empty shell has one too.", "What a shell has below the lowest energy that is counted, as in the 2s bands of N, O and F, is left out, so its count can be short.", "In our tests against measurement (in arXiv:1505.05245 and arXiv:2007.11150), r²SCAN put the d states of Zn and Cd 1.6 to 3.2 eV too high.", "Energies are from the valence-band top, and states are counted down to −12 eV, or −17 for Zn 3d. A shell may have gaps between its marks, so its centre is a mean and needn't be a level. Weight in a distant band can pull a mark far out, and the centre too.", "The shares of the highest filled and the lowest empty state are means over any states that are degenerate with them. Those within 0.3 eV can differ, since a flatter band nearby can outweigh that state.", "The rest of the states lies in shells that aren't named, such as most elements' outer s, or in no orbital, as between the atoms. Most metals' empty p shells aren't projected on, so their neighbours' counts and shares take in part of that weight.", "The remaining notes are on the crystal's structure and ground state.", "The gap in r²SCAN+rVV10 is typically 20 to 30% too narrow, by our tests."], "values": {"filled_shells": {"Zn 3d": {"electrons_per_atom": 9.9, "centre_eV": -4.91, "lower_mark_eV": -6.7, "upper_mark_eV": -3.1}, "H 1s": {"electrons_per_atom": 0.6, "centre_eV": -6.23, "lower_mark_eV": -9.9, "upper_mark_eV": -3.3}, "C 2p": {"electrons_per_atom": 2.7, "centre_eV": -5.02, "lower_mark_eV": -9.5, "upper_mark_eV": -1.4}, "O 2p": {"electrons_per_atom": 4.8, "centre_eV": -4.22, "lower_mark_eV": -8.3, "upper_mark_eV": -1.4}}, "shares_within_0.3_eV_of_the_valence_band_top_percent": {"C 2p": 93, "O 2p": 6, "the rest": 1}, "shares_within_0.3_eV_of_the_conduction_band_bottom_percent": {"C 2p": 86, "O 2p": 10, "the rest": 4}, "shares_of_the_highest_filled_state_percent": {"C 2p": 94, "O 2p": 5, "the rest": 1}, "shares_of_the_lowest_empty_state_percent": {"C 2p": 87, "O 2p": 9, "the rest": 4}}, "structure": {"cell": {"a": 14.733, "b": 6.33, "c": 7.013, "beta": 92.39}, "sites": [["Zn", "2e", 0, 0.1902, 0.25], ["H", "4g", 0.0268, 0.4035, 0.6565], ["H", "4g", 0.1728, 0.4626, 0.4507], ["H", "4g", 0.2834, 0.1146, 0.179], ["H", "4g", 0.3264, 0.3963, 0.9164], ["H", "4g", 0.4389, 0.0238, 0.6421], ["H", "4g", 0.4604, 0.2835, 0.9467], ["C", "4g", 0.1253, 0.083, 0.5916], ["C", "4g", 0.2184, 0.1659, 0.569], ["C", "4g", 0.2315, 0.3682, 0.4943], ["C", "4g", 0.2938, 0.0421, 0.6217], ["C", "4g", 0.3181, 0.4467, 0.4751], ["C", "4g", 0.3804, 0.1204, 0.6005], ["C", "4g", 0.3948, 0.3248, 0.5295], ["C", "4g", 0.4874, 0.4006, 0.5202], ["O", "2e", 0, 0.5012, 0.25], ["O", "4g", 0.0572, 0.1936, 0.538], ["O", "4g", 0.1181, 0.0972, 0.1678]], "relaxed_in": "r²SCAN+rVV10", "starting_structure": "a measured one from the Crystallography Open Database"}, "ground_state": {"method": "r²SCAN+rVV10", "program": "our DFT code", "energy_above_hull_meV_per_atom": 159, "magnetic_order": "none"}, "run_times": {"this_property": ["Our DFT code, r²SCAN+rVV10 single point with density of states (68 atoms, 48 k-points, 288-point k-mesh for the density of states): 98 s on 16 vCPUs (AMD EPYC)."]}}